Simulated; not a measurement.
{"formula": "C10H8Cl2N2OSV", "space_group": "P-1", "property": "electric field gradients and quadrupole couplings", "method": {"name": "r²SCAN+rVV10", "program": "dft", "known_error": "In our tests on 74 crystals, none a known magnet or with a U, 83 quadrupole couplings lay typically 10% from the measured ones, but small ones can be far off, and in four salts with nearly degenerate d orbitals Fe's Mössbauer splittings were mostly 1.6 to 3 times too large."}, "notes": ["The gradients are for atoms at rest. Vzz is the tensor's principal value of largest size. A coupling is the size of eQVzz/h, for the isotope's tabulated quadrupole moment Q (Stone, IAEA, INDC(NDS)-0833, 2021). A site's number counts its element's sites in the structure's order.", "The gradients are those of the magnetic state, whose order, uneven filling of the orbitals or slight distortion can give a site a gradient or an asymmetry that the structure's symmetry forbids. Where it makes a site's atoms differ, the largest is given. An NQR line leaves out the hyperfine field of that order, which would split it.", "Our tests had no ²H, and no ¹⁴N in a molecule. Where water or a CH₃, NH₃ or NH₄ group turns, a measured coupling is an average, and can be far smaller.", "The remaining notes are on the crystal's structure and ground state.", "Without a U, the gap in r²SCAN+rVV10 of a compound with moments on an open d shell can be several times too narrow.", "r²SCAN+rVV10 can choose the wrong magnetic order, or give one to a crystal that really has none."], "caution": "Some of these results are doubtful; see the notes after them.", "values": {"sites": {"N1": {"Vzz_1e21_V_per_m2": -5.72, "asymmetry": 0.11, "isotope": "14N", "quadrupole_coupling_size_MHz": 2.83, "highest_NQR_line_MHz": 2.19}, "N2": {"Vzz_1e21_V_per_m2": -5.6, "asymmetry": 0.14, "isotope": "14N", "quadrupole_coupling_size_MHz": 2.77, "highest_NQR_line_MHz": 2.17}, "H1": {"Vzz_1e21_V_per_m2": 2.77, "asymmetry": 0.07, "isotope": "2H", "quadrupole_coupling_size_MHz": 0.192, "highest_NQR_line_MHz": 0.147}, "H2": {"Vzz_1e21_V_per_m2": 2.83, "asymmetry": 0.05, "isotope": "2H", "quadrupole_coupling_size_MHz": 0.195, "highest_NQR_line_MHz": 0.149}, "H3": {"Vzz_1e21_V_per_m2": 2.75, "asymmetry": 0.04, "isotope": "2H", "quadrupole_coupling_size_MHz": 0.19, "highest_NQR_line_MHz": 0.145}, "H4": {"Vzz_1e21_V_per_m2": 2.81, "asymmetry": 0.06, "isotope": "2H", "quadrupole_coupling_size_MHz": 0.194, "highest_NQR_line_MHz": 0.149}, "H5": {"Vzz_1e21_V_per_m2": 2.77, "asymmetry": 0.04, "isotope": "2H", "quadrupole_coupling_size_MHz": 0.191, "highest_NQR_line_MHz": 0.146}, "H6": {"Vzz_1e21_V_per_m2": 2.84, "asymmetry": 0.05, "isotope": "2H", "quadrupole_coupling_size_MHz": 0.197, "highest_NQR_line_MHz": 0.15}, "H7": {"Vzz_1e21_V_per_m2": 2.79, "asymmetry": 0.03, "isotope": "2H", "quadrupole_coupling_size_MHz": 0.193, "highest_NQR_line_MHz": 0.146}, "H8": {"Vzz_1e21_V_per_m2": 2.78, "asymmetry": 0.06, "isotope": "2H", "quadrupole_coupling_size_MHz": 0.192, "highest_NQR_line_MHz": 0.147}, "V": {"Vzz_1e21_V_per_m2": 7.42, "asymmetry": 0.05, "isotope": "51V", "quadrupole_coupling_size_MHz": 9.32, "highest_NQR_line_MHz": 2.0}, "C1": {"Vzz_1e21_V_per_m2": -3.16, "asymmetry": 0.87}, "C2": {"Vzz_1e21_V_per_m2": 3.22, "asymmetry": 0.31}, "C3": {"Vzz_1e21_V_per_m2": -1.98, "asymmetry": 0.21}, "C4": {"Vzz_1e21_V_per_m2": 3.38, "asymmetry": 0.14}, "C5": {"Vzz_1e21_V_per_m2": 4.15, "asymmetry": 0.1}, "C6": {"Vzz_1e21_V_per_m2": 4.14, "asymmetry": 0.1}, "C7": {"Vzz_1e21_V_per_m2": 3.11, "asymmetry": 0.3}, "C8": {"Vzz_1e21_V_per_m2": 3.23, "asymmetry": 0.08}, "C9": {"Vzz_1e21_V_per_m2": -1.96, "asymmetry": 0.34}, "C10": {"Vzz_1e21_V_per_m2": -3.15, "asymmetry": 0.93}, "O": {"Vzz_1e21_V_per_m2": -2.5, "asymmetry": 0.33, "isotope": "17O", "quadrupole_coupling_size_MHz": 1.55, "highest_NQR_line_MHz": 0.454}, "S": {"Vzz_1e21_V_per_m2": -25.9, "asymmetry": 0.66, "isotope": "33S", "quadrupole_coupling_size_MHz": 43.4, "highest_NQR_line_MHz": 23.2}, "Cl1": {"Vzz_1e21_V_per_m2": 9.94, "asymmetry": 0.31, "Vzz_axis": "towards a neighbouring V", "isotope": "35Cl", "quadrupole_coupling_size_MHz": 19.6, "highest_NQR_line_MHz": 9.98}, "Cl2": {"Vzz_1e21_V_per_m2": 10.9, "asymmetry": 0.41, "Vzz_axis": "towards a neighbouring V", "isotope": "35Cl", "quadrupole_coupling_size_MHz": 21.5, "highest_NQR_line_MHz": 11.1}}}, "structure": {"cell": {"a": 7.289, "b": 7.73, "c": 12.504, "alpha": 75.14, "beta": 78.17, "gamma": 63.14}, "sites": [["N", "2i", 0.1615, 0.4205, 0.1906], ["N", "2i", 0.3279, 0.3676, 0.3824], ["H", "2i", 0.0572, 0.2167, 0.1829], ["H", "2i", 0.0671, 0.0869, 0.8907], ["H", "2i", 0.1693, 0.6693, 0.6138], ["H", "2i", 0.2003, 0.8284, 0.4138], ["H", "2i", 0.2619, 0.5304, 0.9027], ["H", "2i", 0.2352, 0.3092, 0.6595], ["H", "2i", 0.3231, 0.1746, 0.9421], ["H", "2i", 0.3354, 0.128, 0.5054], ["V", "2i", 0.4395, 0.2097, 0.252], ["C", "2i", 0.0225, 0.3724, 0.1649], ["C", "2i", 0.0434, 0.239, 0.8776], ["C", "2i", 0.1275, 0.6107, 0.1715], ["C", "2i", 0.1543, 0.4857, 0.8822], ["C", "2i", 0.1867, 0.289, 0.9047], ["C", "2i", 0.2112, 0.584, 0.549], ["C", "2i", 0.2294, 0.6741, 0.4383], ["C", "2i", 0.2477, 0.3861, 0.5747], ["C", "2i", 0.2862, 0.5606, 0.3572], ["C", "2i", 0.3057, 0.2824, 0.4892], ["O", "2i", 0.3792, 0.0298, 0.2969], ["S", "2i", 0.3124, 0.664, 0.2136], ["Cl", "2i", 0.2333, 0.9099, 0.6913], ["Cl", "2i", 0.4273, 0.7765, 0.9325]], "relaxed_in": "r²SCAN+rVV10", "starting_structure": "a measured one from the Crystallography Open Database"}, "ground_state": {"method": "r²SCAN+rVV10", "program": "dft", "energy_above_hull_meV_per_atom": 263, "magnetic_order": "antiferromagnetic", "kind_of_order_is_decided_in_this_method": false}, "notes_on_the_results": {"notes": ["By Löwdin's projections, Cl1's p orbital along the axis of Vzz holds 1.74 electrons, and the two across it 1.92 each on average; Cl2's p orbital along the axis of Vzz holds 1.72 electrons, and the two across it 1.92 each on average. These counts move charge from anions to cations, so they compare only between sites with like neighbours, and to about 0.03 electron. In our tests an imbalance of under 0.2 electron followed the gradient poorly.", "Where the asymmetry is near 1, Vzz's sign and axis say little.", "The remaining notes are on the crystal's structure and ground state.", "The magnetic order is undecided, since the lowest states are too close to rank with confidence.", "The gap depends on the order: in r²SCAN+rVV10 and on the same k-points, another state, with a net moment of 1.0 μB per formula unit, has a gap that is 0.13 eV narrower."]}, "run_times": {"this_property": ["r²SCAN+rVV10 single point with electric field gradients (50 atoms, 75 k-points, spin-polarised): 2.8 min on 16 vCPUs (AMD EPYC).", "r²SCAN+rVV10 single point (50 atoms, 75 k-points, spin-polarised): 6.0 min on 16 vCPUs (Intel Xeon).", "Together these used 2.3 vCPU-hours."]}}